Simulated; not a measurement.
{"formula": "Sr2InGaS5", "space_group": "Cmc2_1", "property": "elastic stiffness", "method": {"name": "r²SCAN, from the stresses under strains of about 1% with the atoms relaxed, at 0 K", "program": "dft", "known_error": "In our tests of r²SCAN on semiconductors and insulators without moments, the bulk modulus was typically 6% from the measured one (167 crystals), and the shear modulus 4%, mostly too high (57)."}, "notes": ["The constants are the independent ones, in Voigt's notation, with x along a and y in the plane of a and b.", "The first three moduli are a polycrystal's, as Hill's means of Reuss's and Voigt's bounds, and they give the sound speeds and the Debye temperature. The hydrostatic bulk modulus is a single crystal's, in the limit of zero pressure. The minimum conductivity is Cahill's estimate of what vibrations alone would carry in the same solid fully disordered, at high temperature, and isn't the crystal's.", "An elastically stable crystal can still have unstable vibrations.", "The remaining notes are on the crystal's structure and ground state.", "The gap in r²SCAN is typically 20 to 30% too narrow, by our tests."], "caution": "Some of these results are doubtful; see the notes after them.", "values": {"bulk_modulus_GPa": 50.4, "shear_modulus_GPa": 21.5, "young_modulus_GPa": 56.5, "poisson_ratio": 0.31, "elastically_stable": true, "elastic_constants_GPa": {"C11": 120, "C12": 39.5, "C13": 27.3, "C22": 51.1, "C23": 46.9, "C33": 70.2, "C44": 25.3, "C55": 36.0, "C66": 31.5}, "density_g_per_cm3": 4.1, "hydrostatic_bulk_modulus_GPa": 48.6, "bulk_modulus_bounds_GPa": [48.6, 52.1], "shear_modulus_bounds_GPa": [16.0, 27.1], "universal_anisotropy_index": 3.6, "bulk_over_shear_modulus": 2.34, "young_moduli_along_x_y_z_GPa": [86.8, 15.6, 26.3], "linear_compressibilities_along_x_y_z_per_TPa": [2.93, 13.6, 3.99], "longitudinal_sound_speed_km_per_s": 4.39, "transverse_sound_speed_km_per_s": 2.29, "mean_sound_speed_km_per_s": 2.56, "debye_temperature_K": 267, "minimum_lattice_thermal_conductivity_W_per_m_K": 0.61}, "structure": {"cell": {"a": 3.868, "b": 18.013, "c": 12.096}, "sites": [["Sr", "4a", 0, 0.1134, 0], ["Sr", "4a", 0, 0.1227, 0.3698], ["In", "4a", 0, 0.2186, 0.6521], ["Ga", "4a", 0, 0.4399, 0.2379], ["S", "4a", 0, 0.0471, 0.6324], ["S", "4a", 0, 0.2854, 0.0081], ["S", "4a", 0, 0.3171, 0.2971], ["S", "4a", 0, 0.3557, 0.6814], ["S", "4a", 0, 0.4979, 0.4005]], "relaxed_in": "r²SCAN", "starting_structure": "a calculated one from the Alexandria database"}, "ground_state": {"method": "r²SCAN", "program": "dft", "energy_above_hull_meV_per_atom": 20, "magnetic_order": "none"}, "notes_on_the_results": {"notes": ["The crystal is so anisotropic that its polycrystal's shear modulus, and what follows from that, is only a rough guide."]}, "run_times": {"this_property": ["r²SCAN relaxation in a fixed cell for the elastic constants, 7 runs (18 atoms, 81 k-points): from 19 s (4 steps) to 40 s (6 steps) on 16 vCPUs (AMD EPYC), summing to 3.9 min."]}}